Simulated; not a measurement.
{"title": "Cr dissolved in Ni₃Si", "series": ["Cr in silicides, between the sites", "Cr in silicides, on a metal's site", "Cr in silicides, on a non-metal's site", "Guests in Ni₃Si, between the sites", "Guests in Ni₃Si, on the Ni site", "Guests in Ni₃Si, on the Si site"], "method": "Plane-wave PAW DFT in our DFT code, in a neutral periodic cell of the ideal crystal, of fixed size, at 0 K, with no zero-point energy or spin–orbit coupling. The learned potential PET-MAD-S 1.6 proposed starting structures, and gives none of the values. r²SCAN relaxed them with quicker settings: a 2×2×2 k-mesh, a smearing of 0.2 eV, coarser grids, larger cores for a host's late metals, and plane waves that fade out around 390 eV. r²SCAN's energies are single points at those structures, on a 7×7×7 mesh (interpolated from a coarser one) with that cutoff at 510 eV and a search for lower electronic and magnetic states, and are extrapolated from a smearing of 0.1 eV to none. PBEsol, RPBE and optB86b-vdW gave single points on the coarse mesh, with spin only where r²SCAN has moments and with those structures stretched to each one's own lattice, and take r²SCAN's correction for the mesh.", "definitions": "A solution energy is that of putting one guest atom in the crystal, and is positive where that costs energy. The guest comes from body-centred cubic Cr, begun antiferromagnetic, whose atoms' moments, in μB, are 2.5 in r²SCAN, 0.0 in PBEsol, 1.4 in RPBE and 0.8 in optB86b-vdW. A removed host atom goes to a reservoir at either of two limits. Each is where the host meets that pure element (face-centred cubic Ni; diamond-cubic Si) or, if that comes first, where the other element's vacancies cost nothing. Each method has its own limits, which are named as in r²SCAN. These are outer bounds, which ignore antisites, the host's other compounds and any that the guest would form. A relaxation volume is by how much the defect would swell a free crystal, from the cell's pressure. The strain energy is roughly what that swelling would take off the solution energy, and hasn't been taken off. A route's highest saddle includes the making of any vacancy, and so is its activation energy in equilibrium, along its easiest direction. Routes and sites that aren't listed aren't compared, and may be lower.", "known_errors": "These solution energies haven't been checked against measurements. Interstitials' barriers in compounds haven't been checked against measurements. In compounds, activation energies were on average 51% off the measured ones, and 9 of 10 were too high. That misses our mark for the values. In tests, a final mesh 1.6 times as dense moved 9 solution energies by 0.03 eV on average (0.9% of their size, and 0.06 eV at most). Cells of twice the size moved 15 solution energies by 0.05 eV on average (1.4% of their size, and 0.19 eV at most). VASP in our DFT code's place moved 9 solution energies by 0.01 eV on average (0.3% of their size, and 0.03 eV at most).", "doubts": ["Some of these results are doubtful; see the notes after them."], "host": {"name": "Ni₃Si", "structure": "Cu₃Au type", "space_group": "Pm-3m (221)", "r²SCAN lattice constants, Å": [3.464, 3.464, 3.464], "r²SCAN bulk modulus, GPa": 240, "supercell": "108 sites, at least 10.39 Å from their images", "formation energy, eV per atom": {"r²SCAN": -0.43, "PBEsol": -0.53, "RPBE": -0.43, "optB86b-vdW": -0.45}, "r²SCAN mean Bader charges, e": {"Ni": -0.16, "Si": 0.47}, "r²SCAN chemical potentials, in eV from the pure elements'": {"Ni-rich": {"Ni": 0.0, "Si": -1.74}, "Si-rich": {"Ni": -0.58, "Si": 0.0}}}, "sites": {"on the Ni site": {"solution energy, eV": {"against pure Ni": {"r²SCAN": 0.72, "PBEsol": 1.05, "RPBE": 0.77, "optB86b-vdW": 0.94}, "Ni-rich": {"r²SCAN": 0.72, "PBEsol": 1.05, "RPBE": 0.77, "optB86b-vdW": 0.94}, "Si-rich": {"r²SCAN": 0.14, "PBEsol": 0.35, "RPBE": 0.2, "optB86b-vdW": 0.34}}, "agreement": "r²SCAN, PBEsol, RPBE and optB86b-vdW put its value against pure Ni from 0.72 to 1.05 eV, a spread of 46% of r²SCAN's value.", "in r²SCAN": {"guest's nearest atoms' distances, Å": {"Ni": [2.46, 2.46, 2.46, 2.46, 2.46, 2.46, 2.46, 2.46], "Si": [2.53, 2.53, 2.53, 2.53]}, "guest's Bader charge, e": 0.78, "guest's Bader volume, Å³": 9.3, "guest's moment, μB": 2.6, "relaxation volume, Å³": 4.0, "those distances in the perfect crystal, Å": {"Si": [2.45, 2.45, 2.45, 2.45], "Ni": [2.45, 2.45, 2.45, 2.45, 2.45, 2.45, 2.45, 2.45]}, "guest's distance from the site, Å": 0.0, "largest move of a host atom, Å": 0.08, "strain energy of the fixed cell, eV": 0.01, "atoms around the guest (x y z from it, Å)": "Ni 0.00 1.75 1.73; Ni 0.00 -1.75 1.73; Ni -1.75 0.00 -1.73; Ni 0.00 1.75 -1.73; Ni -1.75 0.00 1.73; Ni 1.75 0.00 -1.73; Ni 0.00 -1.75 -1.73; Ni 1.75 0.00 1.73; Si -1.79 -1.79 0.00; Si -1.79 1.79 0.00; Si 1.79 -1.79 0.00; Si 1.79 1.79 0.00; Ni 0.00 0.00 3.46; Ni 0.00 0.00 -3.46; Ni -3.46 0.00 0.00; Ni 0.00 -3.46 0.00; Ni 3.46 0.00 0.00; Ni 0.00 3.46 0.00"}}, "on the Si site": {"solution energy, eV": {"against pure Si": {"r²SCAN": 2.15, "PBEsol": 2.44, "RPBE": 2.0, "optB86b-vdW": 2.12}, "Ni-rich": {"r²SCAN": 0.41, "PBEsol": 0.33, "RPBE": 0.3, "optB86b-vdW": 0.32}, "Si-rich": {"r²SCAN": 2.15, "PBEsol": 2.44, "RPBE": 2.0, "optB86b-vdW": 2.12}}, "agreement": "r²SCAN, PBEsol, RPBE and optB86b-vdW put its value against pure Si from 2.00 to 2.44 eV, a spread of 20% of r²SCAN's value.", "in r²SCAN": {"guest's nearest atoms' distances, Å": {"Ni": [2.47, 2.47, 2.47, 2.47, 2.47, 2.47, 2.47, 2.47, 2.47, 2.47, 2.47, 2.47]}, "guest's Bader charge, e": 0.88, "guest's Bader volume, Å³": 9.4, "guest's moment, μB": 2.15, "relaxation volume, Å³": 2.2, "those distances in the perfect crystal, Å": {"Ni": [2.45, 2.45, 2.45, 2.45, 2.45, 2.45, 2.45, 2.45, 2.45, 2.45, 2.45, 2.45]}, "guest's distance from the site, Å": 0.0, "largest move of a host atom, Å": 0.03, "strain energy of the fixed cell, eV": 0.0, "atoms around the guest (x y z from it, Å)": "Ni 0.00 -1.75 1.75; Ni 1.75 0.00 1.75; Ni 0.00 -1.75 -1.75; Ni -1.75 0.00 1.75; Ni 1.75 -1.75 0.00; Ni 1.75 0.00 -1.75; Ni 0.00 1.75 -1.75; Ni -1.75 0.00 -1.75; Ni -1.75 -1.75 0.00; Ni 0.00 1.75 1.75; Ni -1.75 1.75 0.00; Ni 1.75 1.75 0.00; Si 3.44 0.00 0.00; Si 0.00 -3.44 0.00; Si 0.00 0.00 -3.44; Si 0.00 3.44 0.00; Si 0.00 0.00 3.44; Si -3.44 0.00 0.00"}}, "added, as an interstitial": {"solution energy, eV": {"r²SCAN": 4.23, "PBEsol": 4.54, "RPBE": 3.78, "optB86b-vdW": 4.1}, "agreement": "r²SCAN, PBEsol, RPBE and optB86b-vdW put it from 3.78 to 4.54 eV, a spread of 18% of r²SCAN's value.", "in r²SCAN": {"form": "The guest is on a site of Ni, 0.11 Å from its centre. Empty or shared site: Ni (2.3 Å from the guest). An atom of Ni (2.6 Å from the guest) lies off the sites, 2.04 Å from an atom of Ni. An atom of Ni (2.6 Å from the guest) lies off the sites, 2.04 Å from an atom of Ni.", "guest's nearest atoms' distances, Å": {"Ni": [2.5, 2.51, 2.52, 2.52, 2.53, 2.53, 2.54, 2.56, 2.56], "Si": [2.58, 2.58, 2.59, 2.59]}, "guest's Bader charge, e": 0.87, "guest's Bader volume, Å³": 9.5, "guest's moment, μB": 2.8, "relaxation volume, Å³": 22.6, "atoms around the guest (x y z from it, Å)": "Ni -1.66 0.00 1.87; Ni 1.86 0.00 -1.68; Ni -1.67 -1.85 0.36; Ni -1.67 1.85 0.36; Ni 1.83 1.75 0.07; Ni 1.83 -1.75 0.07; Ni 1.79 0.00 1.80; Ni -1.64 -1.02 -1.68; Ni -1.64 1.02 -1.68; Si 0.33 -1.90 -1.72; Si 0.33 1.90 -1.72; Si 0.10 -1.78 1.87; Si 0.10 1.78 1.87; Ni -3.31 0.00 0.01; Ni 0.04 0.00 -3.33; Ni 0.10 3.48 0.08; Ni 0.10 -3.48 0.08", "strain energy of the fixed cell, eV": 0.34}}}, "compared": {"Ni-rich": {"lowest of these sites": {"r²SCAN": "Si site", "PBEsol": "Si site", "RPBE": "Si site", "optB86b-vdW": "Si site"}, "each route's highest saddle over the guest on its lowest site, eV": {"as an interstitial": {"r²SCAN": 4.9, "PBEsol": 4.84, "RPBE": 4.18, "optB86b-vdW": 4.39}, "by Ni vacancies": {"r²SCAN": 2.91, "PBEsol": 3.46, "RPBE": 2.76, "optB86b-vdW": 3.1}}, "lowest of these routes": {"r²SCAN": "by Ni vacancies", "PBEsol": "by Ni vacancies", "RPBE": "by Ni vacancies", "optB86b-vdW": "by Ni vacancies"}}, "Si-rich": {"lowest of these sites": {"r²SCAN": "Ni site", "PBEsol": "Ni site", "RPBE": "Ni site", "optB86b-vdW": "Ni site"}, "each route's highest saddle over the guest on its lowest site, eV": {"as an interstitial": {"r²SCAN": 5.17, "PBEsol": 4.81, "RPBE": 4.28, "optB86b-vdW": 4.37}, "by Ni vacancies": {"r²SCAN": 2.02, "PBEsol": 2.03, "RPBE": 1.72, "optB86b-vdW": 1.88}}, "lowest of these routes": {"r²SCAN": "by Ni vacancies", "PBEsol": "by Ni vacancies", "RPBE": "by Ni vacancies", "optB86b-vdW": "by Ni vacancies"}}}, "notes_on_the_results": {"doubts": ["The route by Ni vacancies has doubts, which its own record lists."]}, "run_times": ["r²SCAN relaxation of the perfect supercell, in our DFT code (108 atoms): 38 s on 16 vCPUs (AMD EPYC).", "r²SCAN single points at the full cutoff, on the fine mesh with a search for lower electronic states, and on the coarse mesh, in our DFT code, 9 runs (108 to 109 atoms): 35 to 80 s each on one H100.", "single points in PBEsol, RPBE, optB86b-vdW, in our DFT code, 4 runs (108 to 109 atoms): 24 to 153 s each on one H100.", "relaxations of a reference crystal or molecule in each functional, in our DFT code, 8 runs (1 to 8 atoms): 6 to 24 s each on 8 vCPUs (AMD EPYC).", "a search for single sites' forms with the learned potential PET-MAD-S 1.6, which only proposes structures, 2 runs (108 atoms): 67 to 86 s each on 4 vCPUs (AMD EPYC).", "r²SCAN relaxations of one site, in our DFT code, 2 runs (108 atoms): 234 to 287 s each on 8 vCPUs (AMD EPYC 9755).", "a search for forms and paths with the learned potential PET-MAD-S 1.6, which only proposes structures (109 atoms): 2,562 s on 8 vCPUs (AMD EPYC).", "a stretch of the search for the lowest path, which is many r²SCAN relaxations and elastic bands, in our DFT code (109 atoms): 1,274 s on one H100."]}